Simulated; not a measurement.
{"formula": "PbFeO(BO3)", "space_group": "Pnma", "property": "the elastic constants, and the bulk, shear and Young's moduli", "method": {"name": "small strains, starting from the crystal as relaxed in PBE+U (U = 3.5 eV on Fe)", "program": "our DFT code", "run_in": "PBE+U", "as_run": ["Our DFT code strained the relaxed crystal, in PBE+U."], "by_quantity": ["bulk modulus: PBE+U, Hill's mean"], "in_general": "The cell is strained slightly along each independent direction, its atoms are relaxed, and the elastic constants are read from the stresses, in the ground state's own method and magnetic order. The moduli are Hill's means for a dense polycrystal at 0 K. They say how a perfect crystal gives at first, and nothing of when it yields or breaks. Our DFT code, VASP or ABINIT gives the forces and stresses, and our own scripts fit the constants to them. Outside our DFT code they also relax the atoms, and they correct VASP's stress for its cutoff."}, "notes": ["Our DFT code strained the relaxed crystal, in PBE+U."], "caution": "Some of these results are doubtful; see the notes after them.", "structure": {"cell": {"a": 7.292, "b": 6.09, "c": 8.378}, "sites": [["Pb", "4c", 0.079, 0.25, 0.3571], ["Fe", "4a", 0, 0, 0], ["B", "4c", 0.2799, 0.25, 0.7671], ["O", "4c", 0.1803, 0.25, 0.9081], ["O", "4c", 0.4024, 0.25, 0.3821], ["O", "8d", 0.1685, 0.5527, 0.1964]], "relaxed_in": "PBE+U (U = 3.5 eV on Fe)", "starting_structure": "a measured one from the Crystallography Open Database"}, "values": {"bulk_modulus_in_GPa": 53, "shear_modulus_in_GPa": 29, "Young's_modulus_in_GPa": 73}, "notes_on_the_results": {"notes": ["Elastic constants in GPa (atoms relaxed under strains of about 1%, x along a and y in the plane of a and b): C₁₁ = 43.8, C₁₂ = 33.3, C₁₃ = 52.4, C₂₂ = 171, C₂₃ = 64.4, C₃₃ = 92.0, C₄₄ = 56.3, C₅₅ = 50.0, C₆₆ = 40.2.", "A polycrystal, by Hill's mean: bulk modulus 53.4 GPa, shear modulus 28.7 GPa, Young's modulus 73.0 GPa, Poisson's ratio 0.27. The crystal is so anisotropic that the mean is only a rough guide, since Reuss's and Voigt's bounds put the bulk modulus between 39.3 and 67.4 GPa and the shear modulus between 17.6 and 39.8 GPa."]}, "run_times": {"this_calculation": ["Our DFT code, PBE+U relaxation in a fixed cell for the elastic constants, 7 runs (28 atoms, 48 k-points, spin-polarised): from 20 s (2 steps) to 95 s (5 steps) on 16 vCPUs, summing to 6.6 min."]}}